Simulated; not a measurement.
{"series": "The ions of ZrF(NMe2)ₙ, in the gas", "what_changes": "the number of NMe2 ligands, n", "about": "These values are gathered from the members' own records, and the series may have further members that aren't given here. A pair of members is compared in the methods that have both. The methods disagree on it if two put it in opposite orders, each by more than any stated margin, and it's otherwise too close to tell if one is within that margin. Signs are counted likewise. A percentage is null where the mean size is within the margin. Agreement between methods doesn't show that they're right.", "quantities": [{"quantity": "the vertical ionisation energy, in eV", "methods_and_checks": ["Single points in PySCF, in a triple-zeta basis with diffuse functions (quadruple zeta for CCSD(T)), on ωB97X-D3(BJ) structures, with a shared spin–orbit shift and, unless the value is vertical, zero-point energy. A member may never have been made. The check that follows covers only the members that are marked as within it. On 24 measured vertical ionisation energies of transition metals' compounds (d⁰ and d¹⁰ halides and oxides, metallocenes and two carbonyls), ωB97M-V is off by a mean of 0.22 eV (2.3%), which passes the limit of 5% that was set beforehand, as do its trends."], "members": [{"member": "ZrF", "note": "It's within the check. The methods disagree on the spin of ZrF: the quartet is lower in PBE0-D3(BJ) and r²SCAN-D4, by up to 0.18 eV. The relaxed ZrF is taken as the doublet in every method. In the reference determinant of B2GP-PLYP-D3(BJ), ZrF is a mixture of spins (⟨S²⟩ is 0.92, against 0.75 for a pure doublet), which makes B2GP-PLYP-D3(BJ) less sure.", "ωB97M-V": 6.75, "PBE0-D3(BJ)": 6.58, "r²SCAN-D4": 6.65, "B2GP-PLYP-D3(BJ)": 6.72, "CCSD(T)": 6.92}, {"member": "ZrF(NMe2)", "note": "The methods disagree on the spin of ZrF(NMe2): the singlet is lower in ωB97M-V, by up to 0.04 eV. The relaxed ZrF(NMe2) is taken as the triplet in every method.", "ωB97M-V": 6.21, "PBE0-D3(BJ)": 6.35, "r²SCAN-D4": 6.36, "B2GP-PLYP-D3(BJ)": 6.29, "CCSD(T)": 6.36}, {"member": "ZrF(NMe2)2", "ωB97M-V": 5.93, "PBE0-D3(BJ)": 5.92, "r²SCAN-D4": 5.9, "B2GP-PLYP-D3(BJ)": 5.85}], "agreement": {"margin": 0.05, "all methods": {"on_each_member's_sign": {"agree": 3, "disagree": 0}, "on_each_pair's_order": {"agree": 3, "disagree": 0}}, "PBE0-D3(BJ) against ωB97M-V": {"on_each_member's_sign": {"agree": 3, "disagree": 0}, "on_each_pair's_order": {"agree": 3, "disagree": 0}, "mean_difference": -0.0133, "mean_absolute_difference_as_percent_of_the_mean_size": 1.7, "mean_absolute_difference_in_changes_between_members_as_percent_of_their_mean_size": 37.8}, "r²SCAN-D4 against ωB97M-V": {"on_each_member's_sign": {"agree": 3, "disagree": 0}, "on_each_pair's_order": {"agree": 3, "disagree": 0}, "mean_difference": 0.00667, "mean_absolute_difference_as_percent_of_the_mean_size": 1.5, "mean_absolute_difference_in_changes_between_members_as_percent_of_their_mean_size": 30.5}, "B2GP-PLYP-D3(BJ) against ωB97M-V": {"on_each_member's_sign": {"agree": 3, "disagree": 0}, "on_each_pair's_order": {"agree": 3, "disagree": 0}, "mean_difference": -0.01, "mean_absolute_difference_as_percent_of_the_mean_size": 1.0, "mean_absolute_difference_in_changes_between_members_as_percent_of_their_mean_size": 19.5}, "CCSD(T) against ωB97M-V": {"on_each_member's_sign": {"agree": 2, "disagree": 0}, "on_each_pair's_order": {"agree": 1, "disagree": 0}, "mean_difference": 0.16, "mean_absolute_difference_as_percent_of_the_mean_size": 2.5, "mean_absolute_difference_in_changes_between_members_as_percent_of_their_mean_size": 3.7}}}, {"quantity": "the adiabatic ionisation energy, in eV", "methods_and_checks": ["Single points in PySCF, in a triple-zeta basis with diffuse functions (quadruple zeta for CCSD(T)), on ωB97X-D3(BJ) structures, with a shared spin–orbit shift and, unless the value is vertical, zero-point energy. A member may never have been made. Each ion has the lowest form that any start reached. Other isomers weren't searched for, and may lie lower. The check that follows covers only the members that are marked as within it. On 23 measured adiabatic ionisation energies of transition metals' compounds (small oxides, carbonyls, Cp compounds and three monofluorides), ωB97M-V is off by a mean of 0.22 eV (2.9%), which passes the limit of 5% that was set beforehand, as do its trends."], "members": [{"member": "ZrF", "note": "The methods disagree on the spin of ZrF: the quartet is lower in PBE0-D3(BJ) and r²SCAN-D4, by up to 0.18 eV. The relaxed ZrF is taken as the doublet in every method. In the reference determinant of B2GP-PLYP-D3(BJ), ZrF is a mixture of spins (⟨S²⟩ is 0.92, against 0.75 for a pure doublet), which makes B2GP-PLYP-D3(BJ) less sure.", "ωB97M-V": 6.77, "PBE0-D3(BJ)": 6.55, "r²SCAN-D4": 6.65, "B2GP-PLYP-D3(BJ)": 6.7, "CCSD(T)": 6.9}, {"member": "ZrF(NMe2)", "note": "The methods disagree on the spin of ZrF(NMe2): the singlet is lower in ωB97M-V, by up to 0.04 eV. The relaxed ZrF(NMe2) is taken as the triplet in every method.", "ωB97M-V": 6.0, "PBE0-D3(BJ)": 6.08, "r²SCAN-D4": 6.05, "B2GP-PLYP-D3(BJ)": 6.01, "CCSD(T)": 6.04}, {"member": "ZrF(NMe2)2", "ωB97M-V": 5.83, "PBE0-D3(BJ)": 5.83, "r²SCAN-D4": 5.84, "B2GP-PLYP-D3(BJ)": 5.78}], "agreement": {"margin": 0.05, "all methods": {"on_each_member's_sign": {"agree": 3, "disagree": 0}, "on_each_pair's_order": {"agree": 3, "disagree": 0}}, "PBE0-D3(BJ) against ωB97M-V": {"on_each_member's_sign": {"agree": 3, "disagree": 0}, "on_each_pair's_order": {"agree": 3, "disagree": 0}, "mean_difference": -0.0467, "mean_absolute_difference_as_percent_of_the_mean_size": 1.6, "mean_absolute_difference_in_changes_between_members_as_percent_of_their_mean_size": 31.9}, "r²SCAN-D4 against ωB97M-V": {"on_each_member's_sign": {"agree": 3, "disagree": 0}, "on_each_pair's_order": {"agree": 3, "disagree": 0}, "mean_difference": -0.02, "mean_absolute_difference_as_percent_of_the_mean_size": 1.0, "mean_absolute_difference_in_changes_between_members_as_percent_of_their_mean_size": 18.1}, "B2GP-PLYP-D3(BJ) against ωB97M-V": {"on_each_member's_sign": {"agree": 3, "disagree": 0}, "on_each_pair's_order": {"agree": 3, "disagree": 0}, "mean_difference": -0.0367, "mean_absolute_difference_as_percent_of_the_mean_size": 0.7, "mean_absolute_difference_in_changes_between_members_as_percent_of_their_mean_size": 8.5}, "CCSD(T) against ωB97M-V": {"on_each_member's_sign": {"agree": 2, "disagree": 0}, "on_each_pair's_order": {"agree": 1, "disagree": 0}, "mean_difference": 0.085, "mean_absolute_difference_as_percent_of_the_mean_size": 1.3, "mean_absolute_difference_in_changes_between_members_as_percent_of_their_mean_size": 11.7}}}, {"quantity": "the adiabatic electron affinity, in eV", "methods_and_checks": ["Single points in PySCF, in a triple-zeta basis with diffuse functions (quadruple zeta for CCSD(T)), on ωB97X-D3(BJ) structures, with a shared spin–orbit shift and, unless the value is vertical, zero-point energy. A member may never have been made. Each ion has the lowest form that any start reached. Other isomers weren't searched for, and may lie lower. The check that follows covers only the members that are marked as within it. On 36 measured adiabatic electron affinities of transition metals' compounds (mostly oxides and carbonyls, with only two halides), ωB97M-V is off by a mean of 0.20 eV (9.8%), which passes the limit of 12% that was set beforehand, as do its trends."], "members": [{"member": "ZrF", "note": "The methods disagree on the spin of ZrF: the quartet is lower in PBE0-D3(BJ) and r²SCAN-D4, by up to 0.18 eV. The relaxed ZrF is taken as the doublet in every method. In the reference determinant of B2GP-PLYP-D3(BJ), ZrF is a mixture of spins (⟨S²⟩ is 0.92, against 0.75 for a pure doublet), which makes B2GP-PLYP-D3(BJ) less sure. Its own record has more doubts.", "ωB97M-V": 0.78, "PBE0-D3(BJ)": 0.99, "r²SCAN-D4": 0.85, "B2GP-PLYP-D3(BJ)": 0.71, "CCSD(T)": 0.78}, {"member": "ZrF(NMe2)", "note": "The methods disagree on the spin of ZrF(NMe2): the singlet is lower in ωB97M-V, by up to 0.04 eV. The relaxed ZrF(NMe2) is taken as the triplet in every method.", "ωB97M-V": 0.77, "PBE0-D3(BJ)": 0.58, "r²SCAN-D4": 0.56, "B2GP-PLYP-D3(BJ)": 0.7, "CCSD(T)": 0.86}, {"member": "ZrF(NMe2)2", "ωB97M-V": 0.28, "PBE0-D3(BJ)": 0.22, "r²SCAN-D4": 0.2, "B2GP-PLYP-D3(BJ)": 0.35}], "agreement": {"margin": 0.05, "all methods": {"on_each_member's_sign": {"agree": 3, "disagree": 0}, "on_each_pair's_order": {"agree": 2, "disagree": 1}}, "PBE0-D3(BJ) against ωB97M-V": {"on_each_member's_sign": {"agree": 3, "disagree": 0}, "on_each_pair's_order": {"agree": 2, "disagree": 0, "too_close_to_tell": 1}, "mean_difference": -0.0133, "mean_absolute_difference_as_percent_of_the_mean_size": 25.1, "mean_absolute_difference_in_changes_between_members_as_percent_of_their_mean_size": 80.0}, "r²SCAN-D4 against ωB97M-V": {"on_each_member's_sign": {"agree": 3, "disagree": 0}, "on_each_pair's_order": {"agree": 2, "disagree": 0, "too_close_to_tell": 1}, "mean_difference": -0.0733, "mean_absolute_difference_as_percent_of_the_mean_size": 19.7, "mean_absolute_difference_in_changes_between_members_as_percent_of_their_mean_size": 56.0}, "B2GP-PLYP-D3(BJ) against ωB97M-V": {"on_each_member's_sign": {"agree": 3, "disagree": 0}, "on_each_pair's_order": {"agree": 2, "disagree": 0, "too_close_to_tell": 1}, "mean_difference": -0.0233, "mean_absolute_difference_as_percent_of_the_mean_size": 11.5, "mean_absolute_difference_in_changes_between_members_as_percent_of_their_mean_size": 28.0}, "CCSD(T) against ωB97M-V": {"on_each_member's_sign": {"agree": 2, "disagree": 0}, "on_each_pair's_order": {"agree": 0, "disagree": 0, "too_close_to_tell": 1}, "mean_difference": 0.045, "mean_absolute_difference_as_percent_of_the_mean_size": 5.8, "mean_absolute_difference_in_changes_between_members_as_percent_of_their_mean_size": null}}}, {"quantity": "the peak of the total cross section for ionisation by electrons, in Å²", "methods_and_checks": ["The binary-encounter-Bethe (BEB) model, on PySCF's Hartree–Fock orbitals with its threshold moved to DFT's ionisation energy, or on G₀W₀'s levels from ωB97X-D3(BJ). Both have core potentials beyond Ne. On 1 measured peak cross section of a transition metal's compound, BEB on Hartree–Fock's levels is off by 0.30 Å² (2.0%), but that is too few to judge."], "members": [{"member": "ZrF", "note": "The methods disagree on the spin of ZrF: the quartet is lower in PBE0-D3(BJ) and r²SCAN-D4, by up to 0.18 eV. The relaxed ZrF is taken as the doublet in every method. In the reference determinant of B2GP-PLYP-D3(BJ), ZrF is a mixture of spins (⟨S²⟩ is 0.92, against 0.75 for a pure doublet), which makes B2GP-PLYP-D3(BJ) less sure.", "BEB on Hartree–Fock's levels": 6.51, "BEB on G₀W₀'s levels": 7.52}, {"member": "ZrF(NMe2)", "note": "The methods disagree on the spin of ZrF(NMe2): the singlet is lower in ωB97M-V, by up to 0.04 eV. The relaxed ZrF(NMe2) is taken as the triplet in every method.", "BEB on Hartree–Fock's levels": 13.4, "BEB on G₀W₀'s levels": 15.5}, {"member": "ZrF(NMe2)2", "BEB on Hartree–Fock's levels": 20.6, "BEB on G₀W₀'s levels": 23.8}], "agreement": {"BEB on G₀W₀'s levels against BEB on Hartree–Fock's levels": {"on_each_member's_sign": {"agree": 3, "disagree": 0}, "on_each_pair's_order": {"agree": 3, "disagree": 0}, "mean_difference": 2.1, "mean_absolute_difference_as_percent_of_the_mean_size": 15.6, "mean_absolute_difference_in_changes_between_members_as_percent_of_their_mean_size": 15.5}}}, {"quantity": "the mean static electronic polarisability, in Å³", "methods_and_checks": ["ωB97M-V without its VV10 term, in PySCF, with all electrons in x2c-TZVPPall and diffuse functions. The polarisability is the electronic part alone, from the dipole in small static fields. The check that follows covers only the members that are marked as within it. On 16 measured polarisabilities (of hydrides, halides, three metallocenes and OsO4), ωB97M-V is off by a mean of 0.31 Å³ (3.6%), which passes the limit of 6% that was set beforehand, as do its trends."], "members": [{"member": "ZrF", "note": "The methods disagree on the spin of ZrF: the quartet is lower in PBE0-D3(BJ) and r²SCAN-D4, by up to 0.18 eV. The relaxed ZrF is taken as the doublet in every method. In the reference determinant of B2GP-PLYP-D3(BJ), ZrF is a mixture of spins (⟨S²⟩ is 0.92, against 0.75 for a pure doublet), which makes B2GP-PLYP-D3(BJ) less sure.", "ωB97M-V": 15.3}, {"member": "ZrF(NMe2)", "note": "The methods disagree on the spin of ZrF(NMe2): the singlet is lower in ωB97M-V, by up to 0.04 eV. The relaxed ZrF(NMe2) is taken as the triplet in every method.", "ωB97M-V": 17.1}, {"member": "ZrF(NMe2)2", "ωB97M-V": 18.8}]}]}